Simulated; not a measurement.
{"formula": "Cu2CdGeS4", "space_group": "Pmn2_1", "property": "lattice thermal conductivity", "of": {"temperature_K": 300}, "method": {"name": "the phonons' Boltzmann equation with three-phonon, four-phonon and isotope scattering, and wave-like tunnelling between branches, on forces from r²SCAN", "program": "The DFT code, phono3py 4.13 and FourPhonon 1.3, with our own scripts for the force constants", "known_error": "In our test of r²SCAN near 300 K on 44 crystals that are bonded in three dimensions, it lay typically 13% above single crystals' measured values and 50% above polycrystals', and one in ten was off by a factor of 2."}, "notes": ["The conductivity is a mean over directions, for the perfect lattice as it is at 0 K, whether or not that survives to this temperature.", "The force constants were fitted to the forces in 86 randomly displaced supercells, with Born charges found by perturbation theory with r²SCAN.", "The strongest bonds set the cubic forces' share, which says little of a loosely held atom.", "The carriers' medians are weighted by the heat that each mode carries, and that of the free path needn't be the product of the other two. These medians follow whichever modes still carry the heat, so more scattering can raise them.", "Branches are counted from the lowest at each wavevector.", "The phonons' mesh has 441 wavevectors, and a listed mode's share of the heat is that of all its equivalent wavevectors together. The modes nearest Γ also stand for the longer waves that the mesh misses, so their shares, and those of the lowest frequencies, depend on the mesh. The four-phonon rates are sampled at random, so the lifetime and share of a mode that is scattered mostly that way can be far off.", "Tunnelling between branches is in the conductivity, and is left out of the shares of the heat and of the medians. Tunnelling isn't calculated again for any figure in grains, with one isotope or without four-phonon scattering.", "The grains' walls are taken to scatter every phonon.", "Wavevectors q are in the reciprocal axes of the conventional cell.", "The remaining notes are on the crystal's structure and ground state.", "r²SCAN puts Cu's and Ag's filled d levels too high, so such a compound's gap is typically 0.6 to 1.1 eV too narrow, and can close."], "values": {"conductivity_W_per_m_K": 4.4, "conductivity_by_axis_W_per_m_K": {"a": 4.8, "b": 3.7, "c": 4.7}, "isotopically_pure_conductivity_W_per_m_K": 4.4, "conductivity_in_100_nm_grains_W_per_m_K": 2.0, "lattice_thermal_diffusivity_mm2_per_s": 2.3, "isochoric_heat_capacity_MJ_per_m3_K": 1.9, "heat_carriers": {"median_free_path_nm": 130, "median_speed_km_per_s": 2.2, "median_lifetime_ps": 44, "percent_of_heat_capacity_that_carries_half_the_heat": 0.31}, "frequency_below_which_heat_is_carried_cm-1": {"50%": 34, "90%": 55}, "percent_of_heat_by_frequency_cm-1": {"0 to 20": 17, "20 to 30": 19, "30 to 40": 24, "40 to 50": 23, "50 to 60": 8, "60 to 70": 2, "70 to 80": 1, "over 80": 5}, "percent_of_heat_by_branch": {"1": 33, "2": 31, "3": 26, "4": 2, "5": 1, "6": 1, "7 to 48": 7}, "modes_that_carry_the_most_heat": [{"branch": 3, "at": "q = (1/7, 0, 0)", "equivalent_wavevectors": 2, "frequency_cm-1": 31, "speed_km_per_s": 4.8, "lifetime_ps": 87, "percent_of_heat": 4.9}, {"branch": 3, "at": "q = (1/7, 0, 1/9)", "equivalent_wavevectors": 4, "frequency_cm-1": 41, "speed_km_per_s": 4.6, "lifetime_ps": 50, "percent_of_heat": 4.4}, {"branch": 3, "at": "q = (0, 0, 1/9)", "equivalent_wavevectors": 2, "frequency_cm-1": 33, "speed_km_per_s": 5.4, "lifetime_ps": 58, "percent_of_heat": 3.8}, {"branch": 2, "at": "q = (1/7, 0, 0)", "equivalent_wavevectors": 2, "frequency_cm-1": 15, "speed_km_per_s": 2.4, "lifetime_ps": 250, "percent_of_heat": 3.5}, {"branch": 1, "at": "q = (0, 0, 1/9)", "equivalent_wavevectors": 2, "frequency_cm-1": 13, "speed_km_per_s": 2.2, "lifetime_ps": 310, "percent_of_heat": 3.2}, {"branch": 1, "at": "q = (0, 1/7, 0)", "equivalent_wavevectors": 2, "frequency_cm-1": 17, "speed_km_per_s": 2.2, "lifetime_ps": 220, "percent_of_heat": 3.2}, {"branch": 3, "at": "q = (0, 1/7, 0)", "equivalent_wavevectors": 2, "frequency_cm-1": 35, "speed_km_per_s": 4.5, "lifetime_ps": 51, "percent_of_heat": 3.1}, {"branch": 2, "at": "q = (1/7, 0, 1/9)", "equivalent_wavevectors": 4, "frequency_cm-1": 25, "speed_km_per_s": 2.8, "lifetime_ps": 96, "percent_of_heat": 3.1}], "heat_capacity_weighted_anharmonic_linewidth_percent_of_frequency": 2.7, "cubic_forces_at_classical_thermal_displacements_percent_of_harmonic": 22, "four_phonon_percent_of_heat_carrying_phonons_scattering": 16, "tunnelling_percent_of_conductivity": 3}, "structure": {"cell": {"a": 7.698, "b": 6.536, "c": 6.293}, "sites": [["Cu", "4b", 0.2494, 0.172, 0], ["Cd", "2a", 0, 0.3423, 0.498], ["Ge", "2a", 0, 0.6776, 0.9958], ["S", "2a", 0, 0.3451, 0.9027], ["S", "2a", 0, 0.7047, 0.3523], ["S", "4b", 0.2304, 0.8449, 0.863]], "relaxed_in": "r²SCAN", "starting_structure": "a measured one from the Crystallography Open Database"}, "ground_state": {"method": "r²SCAN", "program": "dft", "energy_above_hull_meV_per_atom": 0, "magnetic_order": "none"}, "notes_on_the_results": {"notes": ["The conductivity would be 21% higher without four-phonon scattering, and unchanged in the relaxation-time approximation.", "Our own correction for the longest sound waves, which phono3py's mesh samples poorly, gives 20% of the conductivity.", "A separate calculation of its harmonic spectrum, by frozen waves, found no imaginary mode at its own wavevectors."]}, "run_times": {"this_property": ["Drawing of randomly displaced supercells: 2 s on 4 vCPUs (Intel Xeon).", "r²SCAN single point, 90 runs: from 9 s (64 atoms, 4 k-points) to 45 s (80 atoms, 2×2×2 k-mesh) on 16 vCPUs, summing to 29 min.", "r²SCAN DFPT permittivity and Born charges with their ground state (16 atoms, 72 k-points, 504-point k-mesh for the density and further k-points of its own for the field's response): 3.6 min on 16 vCPUs (AMD EPYC).", "phono3py and FourPhonon, phonon Boltzmann transport with three-phonon scattering and randomly sampled four-phonon processes, after a fit of force constants to given forces (16 atoms, 441 three-phonon q-points): 6.2 min on 16 vCPUs (AMD EPYC).", "Together these used 10 vCPU-hours."]}}